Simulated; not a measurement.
{"formula": "Ca8ZnIn2", "space_group": "Immm", "property": "magnetic ground state among collinear orders", "method": {"name": "r²SCAN", "program": "dft", "known_error": "On metals with no moment on V to Ni or in an f shell in our tests, it told rightly whether a magnet has a net moment or is an antiferromagnet in 4 of 7, gave moments to 7 of 18 that have no magnetic order, and made weak magnets' moments several times too large. Its competing phases and elements may have used any of our builds. Put on one zero, their energies agreed within 0.13 meV per atom in nine of ten, but about one magnetic run in fifty ended in another state."}, "notes": ["The moments are spins alone, and a site's is that within a sphere whose radius is about 0.4 of its atom's shortest bond.", "A label such as Ca1 counts that element's sites, in the structure's order."], "caution": "Some of these results are doubtful; see the notes after them.", "structure": {"cell": {"a": 5.416, "b": 8.925, "c": 14.827}, "sites": [["Ca", "4g", 0, 0.3209, 0], ["Ca", "4i", 0, 0, 0.1351], ["Ca", "8l", 0, 0.2162, 0.3444], ["Zn", "2b", 0, 0.5, 0.5], ["In", "4j", 0.5, 0, 0.3024]], "relaxed_in": "r²SCAN", "starting_structure": "a calculated one from the Alexandria database"}, "values": {"magnetic_order": "antiferromagnetic", "kind_of_order_is_decided_in_this_method": true, "net_moment_μB_per_formula_unit": 0.0, "site_moments_μB": {"Ca1": [0.07, -0.07], "Ca2": [0.03, -0.03], "Ca3": [0.03, -0.03], "Zn": [0.05, -0.05], "In": [0.04, -0.04]}, "list_of_orders": [{"order": "parallel spins", "energy_meV_per_magnetic_atom": 0}, {"order": "spins opposed in half of the Ca2–Ca3 pairs at 3.72 Å", "energy_meV_per_magnetic_atom": 11.2}, {"order": "spins opposed in all of the Ca1–Ca1 pairs at 3.20 Å", "energy_meV_per_magnetic_atom": 23}]}, "ground_state": {"method": "r²SCAN", "program": "dft", "energy_above_hull_meV_per_atom": 87}, "notes_on_the_results": {"notes": ["By their coarse meshes of k-points, the list's energies can be several meV off.", "Another structure of this formula, one from Alexandria in space group C2/m, lies 76 meV per atom below the crystal.", "Spins are parallel out to 8.93 Å, and opposed in all of the Zn–Zn pairs at 9.07 Å and in none at 10.44 Å. Each spin is spread over several atoms or lies between them. The spin density's absolute value adds up to 1.56 μB per formula unit, and the moments within atomic spheres, without their signs, to 0.45. The state that counts as parallel spins has a net moment of 0.48 μB per formula unit, though part of that state's own spin density is opposed, so that its absolute value adds up to 1.09. DFT often gives a metal weak moments that the real one lacks, so this one's may not be real.", "This is the lowest state found from 16 collinear starts. The list's distances and energies, per Zn, are from rougher runs with fewer k-points, on the structure relaxed from parallel spins. The order that ends lowest has none of Ca1–Ca1 at 3.20 Å and all of Ca2–Zn at 3.37 Å opposed. With the full k-points, and relaxed only where that promised a gain, this state lies 18.0 meV per Zn below parallel spins. Relaxing this order promised next to no gain, so its structure is the one to which the parallel start relaxed. Most of the moment lies outside the spheres of the atoms that count as magnetic, so these energies aren't couplings between those atoms' spins. The list leaves out the starts that lost their opposed spins, or that were compared only on other k-points. On the structure relaxed from parallel spins, this order lies 18.0 meV per Zn below them with the full k-points, and 16.5 below them with a finer mesh."]}}